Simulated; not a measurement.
{"formula": "Na2Co3Cl8", "space_group": "R-3m", "property": "magnetic ground state among collinear orders", "method": {"name": "r²SCAN+U (U = 2.3 eV on Co)", "program": "dft", "known_error": "On oxides and halides with a U in our tests, it told rightly whether a magnet has a net moment or is an antiferromagnet in 158 of 184, missed measured ordered moments by 0.3 μB on average, and gave an order to 10 of 11 that really have none. Its competing phases and elements may have used any of our builds. Put on one zero, their energies agreed within 0.13 meV per atom in nine of ten, but about one magnetic run in fifty ended in another state."}, "notes": ["The moments are spins alone, and a site's is that within a sphere whose radius is about 0.4 of its atom's shortest bond.", "A label such as Cl1 counts that element's sites, in the structure's order.", "In our tests on five chlorides and bromides, the gap in r²SCAN with a U was up to 1.5 eV too narrow."], "caution": "Some of these results are doubtful; see the notes after them.", "structure": {"cell": {"a": 7.257, "c": 19.284}, "sites": [["Na", "6c", 0, 0, 0.3411], ["Co", "9d", 0.5, 0, 0.5], ["Cl", "6c", 0, 0, 0.0978], ["Cl", "18h", 0.1588, 0.8412, 0.237]], "relaxed_in": "r²SCAN+U (U = 2.3 eV on Co)", "starting_structure": "a guess, made by putting other elements into another crystal's structure, and relaxing or resizing it with learned potentials"}, "values": {"magnetic_order": "antiferromagnetic", "kind_of_order_is_decided_in_this_method": true, "net_moment_μB_per_formula_unit": 0.0, "site_moments_μB": {"Co": [2.68, -2.68], "Cl1": [0.1, -0.1], "Cl2": [0.07, -0.07]}, "list_of_orders": [{"order": "the ground state's order (spins opposed in none of the Co–Co pairs at 3.63 Å and all at 6.76 Å)", "energy_meV_per_magnetic_atom": -0.5}, {"order": "parallel spins", "energy_meV_per_magnetic_atom": 0}, {"order": "spins opposed in 1/3 of the Co–Co pairs at 3.63 Å and 2/3 at 6.76 Å", "energy_meV_per_magnetic_atom": 0.5}, {"order": "spins opposed in 1/3 of the Co–Co pairs at 3.63 Å and 1/3 at 6.76 Å", "energy_meV_per_magnetic_atom": 0.7}]}, "ground_state": {"method": "r²SCAN+U", "program": "dft", "energy_above_hull_meV_per_atom": 12}, "notes_on_the_results": {"notes": ["By their coarse meshes of k-points, the list's energies can be several meV off.", "Spins are parallel out to 6.28 Å, and opposed in all of the Co–Co pairs at 6.76 Å and in none at 7.26 Å. The spins form alternating (001) layers, 6.4 Å apart.", "This is the lowest state found from ten collinear starts. The list's distances and energies, per Co, are from rougher runs with fewer k-points, on the structure relaxed from parallel spins. With the full k-points, and relaxed only where that promised a gain, this state lies 0.5 meV per Co below parallel spins. Relaxing this order promised next to no gain, so its structure is the one to which the parallel start relaxed. The list leaves out further states, from +0.8 up.", "The electrons with a U may settle in several states, and this is the lowest that a search found in this cell."]}}